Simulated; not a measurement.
{"formula": "K2AuSb", "space_group": "Cmcm", "property": "a calculation that gave no result", "of": {"calculation": "a search for hops in a learned potential", "settings": {"ion": "Sb", "by": "interstitial"}}, "method": {"name": "a search for hops in a learned potential, for the crystal as relaxed in r²SCAN+rVV10", "program": "UPET 0.3.1, and the DFT code"}, "notes": ["The remaining notes are on the crystal's structure and ground state.", "Without spin–orbit coupling, a narrow gap in r²SCAN+rVV10 of a compound of Sb, Te, Hg or Tl can be too wide as well as too narrow."], "structure": {"cell": {"a": 10.383, "b": 7.841, "c": 6.458}, "sites": [["K", "8g", 0.1701, 0.3329, 0.25], ["Au", "4a", 0, 0, 0], ["Sb", "4c", 0, 0.7308, 0.25]], "relaxed_in": "r²SCAN+rVV10", "starting_structure": "a calculated one from the Materials Project"}, "ground_state": {"method": "r²SCAN+rVV10", "program": "dft", "energy_above_hull_meV_per_atom": 0, "magnetic_order": "none"}, "notes_on_the_results": {"notes": ["No barrier is given for interstitial Sb, since the learned potential PET-MAD lets the extra Sb bond to another, as a neutral atom would and an ion wouldn't, so it may have missed the ion's own hops. So DFT had no sound path to calculate. The search ran in the learned potential PET-MAD, in a supercell of 64 atoms that repeats every 13.0 Å, with the crystal's lattice held. The interstitial and its saddles were then relaxed again in a cell of 320 atoms (22.8 Å), whose energies are given. The potential has no notion of charge. The interstitial can rest in several forms. Form A is a pair of Sb atoms 2.68 Å apart that share one Sb site. Form B, which is 0.14 eV higher, is at (0.23, 0.50, 0.25), with 2 Au at 2.94 Å, 1 Sb at 2.94 Å and 4 K at 3.15 to 3.46 Å (1 atom of K has moved 1.8 Å). Form C, which is as low, is a pair of Sb atoms 2.73 Å apart that share one Sb site. Form D, which is 0.06 eV higher, is at (0.32, 0.40, 0.25), with 2 Au at 2.77 Å, 1 Sb at 2.81 Å and 2 K at 3.04 to 3.48 Å (1 atom of K has moved 1.4 Å). Energies are counted from the interstitial's lowest form. The interstitial's lowest hops are one from form A to form A, of 0.92 Å along a, with its saddle at 0.04 eV; one from form C to form C, in which 2 atoms move together, by 1.42 and 1.42 Å, at 0.04 eV; one from form C to form D, in which 2 atoms move together, by 1.24 and 0.77 Å, at 0.14 eV; one from form A to form B, in which 2 atoms move together, by 2.63 and 1.52 Å, at 0.15 eV; one from form A to form B, in which 2 atoms move together, by 2.36 and 1.52 Å, at 0.15 eV. Of 40 candidate hops, 31 were followed to a saddle, and 12 of those proved to be several hops in a row. The search dropped 5 of the 40 beforehand, for lying over about 5 eV halfway or for sliding to another resting place. As the potential relaxes them, without DFT, the hops that it followed to a saddle cross the crystal along c at 0.21 eV. That figure doesn't count as a value. Every barrier, place, length and energy here, but the perfect crystal's, comes from structures that the learned potential relaxed and DFT didn't. In the supercell the potential has 0.26 eV for the saddle that limits its own easiest path, and on the same structures, with no atom moved, a second potential, PET-OMat, has 0.25 eV."]}, "run_times": {"this_calculation": ["The learned potential PET-MAD, relaxations and nudged elastic bands for an interstitial's hops, then single points of the smaller cell in PET-OMat (65 atoms, at least 31 paths, minima and saddles relaxed again with 321 atoms): 3.8 h on 16 vCPUs (AMD EPYC)."]}}